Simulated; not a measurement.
{"formula": "YInS3", "space_group": "P2_1/m", "property": "Bader charges", "method": {"name": "r²SCAN+rVV10, with Bader's analysis of the density", "program": "our DFT code", "known_error": "In our tests on over 100 crystals, our DFT code's and VASP's mean charges of an element differed by 0.01 e in the median, and by about 0.3 e at most, in perchlorates, where our DFT code's match a calculation with all the electrons."}, "notes": ["Sites are numbered by element in the order of the structure's list, and are given only where an element's atoms differ by 0.05 e or more.", "A Bader charge is not an oxidation state: in a salt it's usually smaller, and in an alloy it also counts how the atoms share the space.", "Our own script averages the atoms' charges, and gives any maximum of the density on a bond between two like atoms of a non-metal or metalloid to those atoms.", "The remaining notes are on the crystal's structure and ground state.", "The gap in r²SCAN+rVV10 is typically 20 to 30% too narrow, by our tests."], "values": {"mean_charges_e": {"Y": 2.05, "In": 1.41, "S": -1.15}, "charges_of_unlike_sites_e": {"S1": -1.29, "S2": -1.01, "S3": -1.16}, "mean_basin_volumes_Å3": {"Y": 14.7, "In": 17.7, "S": 33.4}}, "structure": {"cell": {"a": 6.703, "b": 4.049, "c": 10.337, "beta": 103.45}, "sites": [["Y", "2e", 0.0178, 0.25, 0.334], ["In", "2e", 0.479, 0.25, 0.8231], ["S", "2e", 0.2149, 0.25, 0.5923], ["S", "2e", 0.6863, 0.25, 0.107], ["S", "2e", 0.8098, 0.25, 0.7706]], "relaxed_in": "r²SCAN+rVV10", "starting_structure": "a calculated one from the Alexandria database"}, "ground_state": {"method": "r²SCAN+rVV10", "program": "our DFT code", "energy_above_hull_meV_per_atom": 81, "magnetic_order": "none"}, "notes_on_the_results": {"notes": ["The basins leave out 3% of the cell, where the density is under 0.001 electrons per bohr³."]}, "run_times": {"this_property": ["Our DFT code, r²SCAN+rVV10 single point with Bader charges (10 atoms, 144 k-points): 10 s on 16 vCPUs (AMD EPYC)."]}}